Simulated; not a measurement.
{"step": "OC(O)CHCO* → CHC(O)O* + CO*", "face": "Rh(100)", "about": "Part of a network of reactions for the thermal atomic layer deposition of Rh on itself. The slab was cut from the crystal at rev-vdW-DF2's lattice (a = 3.811 Å), and is 7.6 Å thick, with its lowest 60% of atoms held. In rev-vdW-DF2 its surface energy is 14% above that of the lowest face that was tried, (111). In rev-vdW-DF2's tests of this slab with Cl, CO and an adatom, a finer k-mesh than the energies' moved an energy of adsorption by up to 0.01 eV (0.6%), a wider cell (where the site was the same) by 0.007 eV (0.4%), and more held layers by 0.02 eV (1.1%), where the percentages are of those energies' mean size.", "method": "Plane-wave PAW DFT in our DFT code. rev-vdW-DF2 made the structures and vibrations, from starts that learned potentials proposed, and r²SCAN+rVV10, optB88-vdW and RPBE are single points on those structures. optB88-vdW is close kin to rev-vdW-DF2, so their agreement shows little, and RPBE has no dispersion, so it binds large fragments too weakly. A star marks what is adsorbed. Each fragment is alone in its cell on a clean face, where a film that grows is crowded and rough. Energies are electronic, with no zero-point energy unless they say so. The slab is Rh80, with its lowest 48 atoms held, in a cell of 1.16 nm² by 25 Å, with a dipole correction. Its k-mesh is 2×2 shifted for structures and 3×3 for energies, which are extrapolated from a Gaussian smearing of 0.2 eV. Each energy had a search for lower electronic states. rev-vdW-DF2's also tested for a magnet, and the other methods have spin only where it found one. Wavenumbers are with the slab held still, so by the reduced mass the stretch of a bond to one of its atoms is too low, by up to about half where that atom is much the lighter. Reactants and products are each at their lowest found, and apart, from runs that aren't among those timed here. Atoms count as bonded within 1.22 times the sum of their covalent radii plus 0.1 Å, and hollows of different stacking aren't told apart.", "search": "The learned potential PET-MAD began 18 scans and 40 guesses with the bonds half made, and refined the lowest, which it also tried at 24 other places. Another learned potential climbed from 32 copies of the lowest tops. DFT tried 2 of the lowest paths, and a lower one may exist. Moves between sites and conformers are taken to be faster than the step. One calculator jumped between all these structures, which is the likely cause of any warning on its trajectory's energy.", "known_errors": ["Against 15 barriers of small molecules on Ru, Rh, Ir and NiAl, derived from measurements (three are those of functionals that match molecular beams, one of them RPBE), the mean absolute error was 0.41 eV (46% of the mean size) in rev-vdW-DF2, 0.50 (55%) in r²SCAN+rVV10, 0.35 (39%) in optB88-vdW and 0.16 (18%) in RPBE. On average rev-vdW-DF2 put the 7 from the gas 0.56 eV (77%) too low, the 5 splittings on the surface 0.29 eV (31%) too low and the 3 recombinations 0.28 eV (22%) too high. In rev-vdW-DF2, 29 differences between them of over 0.2 eV (0.87 on average) were 58% off, and 86% had the right sign. So rev-vdW-DF2 missed our pass mark (0.2 eV and 25%, with differences under 50% off and 85% right in sign). RPBE met it. Trends between faces are barely tested. No measured case had a halogen, a precursor or a large ligand, or was on Mo or a silicide.", "A random 162 steps were searched again on PET-MAD alone, about three times as hard and from another seed. In rev-vdW-DF2 its top was over 0.1 eV lower (about 14% of a typical barrier) in 24, and that much higher in 11. Only 10 of the lower ones were converged saddles that lead to the products, and those were at most 0.5 eV lower.", "As a test of the program alone, VASP made r²SCAN+rVV10 single points on the same structures for 1099 steps of smaller fragments without spin. Its barriers differed from our DFT code's by a mean 0.004 eV (0.6% of their mean size), and by at most 0.03."], "outcome": "The top is a saddle that was converged on DFT's forces, with a negative curvature along its mode. DFT relaxations from its two sides gave the structures before and after it. Those could stop at 0.05 eV/Å, so either may be a shelf and no true minimum.", "top_above_the_reactants_eV": {"rev-vdW-DF2": 0.88, "r²SCAN+rVV10": 1.09, "optB88-vdW": 0.83, "RPBE": 0.37, "range": "0.72 eV, 91% of their mean size (0.26 eV without RPBE)"}, "reaction_energy_eV": {"rev-vdW-DF2": -0.36, "r²SCAN+rVV10": -0.2, "optB88-vdW": -0.42, "RPBE": -0.87, "range": "0.67 eV, 145% of their mean size (0.22 eV without RPBE)", "signs": "agree"}, "rates": {"about": "By transition-state theory, at kT/h over the highest in free energy of the top and the two sides, with no tunnelling, diffusion or count of equivalent paths. Where two fragments meet, a constant is per site, and is to be multiplied by both coverages. The adsorbate's atoms vibrate harmonically on a rigid slab, with imaginary modes and those under 50 cm⁻¹ raised to that, which understates the entropy of what is loosely bound.", "°C": [200, 300, 400], "forward": {"rev-vdW-DF2_zero_point_change_to_the_top_eV": -0.06, "rev-vdW-DF2_prefactor_over_the_top_at_300_°C_per_s": "2.0e+14", "log10_rate_constant_per_s": {"rev-vdW-DF2": [5.5, 7.1, 8.3], "r²SCAN+rVV10": [3.3, 5.3, 6.7], "optB88-vdW": [6.0, 7.5, 8.6], "RPBE": [10.9, 11.6, 12.0], "range": [7.6, 6.3, 5.3], "range_without_RPBE": [2.7, 2.2, 1.9]}}, "backward": {"rev-vdW-DF2_zero_point_change_to_the_top_eV": 0.01, "rev-vdW-DF2_prefactor_over_the_top_at_300_°C_per_s": "3.5e+12", "log10_rate_constant_per_s": {"rev-vdW-DF2": [-0.7, 1.6, 3.2], "r²SCAN+rVV10": [-1.3, 1.1, 2.8], "optB88-vdW": [-0.9, 1.4, 3.1], "RPBE": [-0.8, 1.5, 3.1], "range": [0.6, 0.5, 0.4], "range_without_RPBE": [0.6, 0.5, 0.4]}}}, "in_rev-vdW-DF2": {"apart": {"OC(O)CHCO*": "O to 2 Rh (×2); C to 2 Rh; C to 1 Rh; O to 1 Rh", "CHC(O)O*": "C to 2 Rh; O to 2 Rh", "CO*": "C to 2 Rh"}, "along_the_path": {"before": {"eV_against_the_top_on_the_structures_mesh": -0.04, "parting_C2–C3_Å": 1.53, "bonded": "C to 1 Rh; C to 2 Rh; O to 2 Rh"}, "top": {"eV_against_the_top_on_the_structures_mesh": 0.0, "parting_C2–C3_Å": 1.72, "bonded": "C to 1 Rh; C to 2 Rh; O to 2 Rh"}, "after": {"eV_against_the_top_on_the_structures_mesh": -1.19, "parting_C2–C3_Å": 2.92, "bonded": "C to 2 Rh (×2); O to 2 Rh"}}, "at_the_top": {"bonds_to_the_slab_Å": {"C2–Rh(s)": [1.87], "C3–Rh(s)": [2.14, 2.21], "O7–Rh(s)": [2.11, 2.11]}, "own_bonds_Å": {"O1–C2": 1.18, "C2–C3": 1.72, "C3–H4": 1.1, "C3–C5": 1.5, "C5–O6": 1.21, "C5–O7": 1.38}, "bader_charge_e": -0.81, "bader_charges_e": {"O1": -1.06, "C2": 0.95, "C3": -0.23, "H4": 0.1, "C5": 1.48, "O6": -1.07, "O7": -0.98}, "work_function_eV": {"clean": 5.37, "with_it": 6.02}, "d_band_centre_of_the_bonded_atoms_when_clean_eV": -1.69, "largest_move_of_a_slab_atom_Å": 0.2, "wavenumbers_cm-1": "327i 48 80 122 148 242 275 310 360 401 548 588 628 716 815 935 1020 1133 1680 1848 2985", "structure_Å": "O1 0.00 0.00 3.07; C2 0.57 0.06 2.04; C3 2.25 0.27 1.77; H4 2.61 -0.56 2.41; C5 2.59 1.60 2.35; O6 3.19 1.74 3.39; O7 2.19 2.71 1.63; Rh(s) 0.74 0.04 0.18; Rh(s) 3.52 0.08 0.06; Rh(s) 3.58 2.81 0.04; Rh(s) 0.77 2.80 0.07"}}, "run_times": ["a search for a fragment's poses with the learned potential PET-MAD (87 atoms): 781 s on 16 vCPUs (AMD EPYC).", "a search for a step's saddles with the learned potential PET-MAD (87 atoms): 1,382 s on 16 vCPUs (Intel Xeon).", "rev-vdW-DF2 search for a saddle and its ends in our DFT code, with the learned potential PET-MAD choosing the steps (87 atoms): 1,090 s on 16 vCPUs (Intel Xeon).", "rev-vdW-DF2 relaxation of a slab in our DFT code (80 atoms): 67 s on 16 vCPUs (Intel Xeon).", "rev-vdW-DF2 single point on a slab in our DFT code, with a search for lower electronic states, 3 runs (80 to 87 atoms): 36 to 509 s each on 16 vCPUs (AMD EPYC).", "r²SCAN+rVV10 single point on a slab in our DFT code, with a search for lower electronic states, 2 runs (80 to 87 atoms): 157 to 1,090 s each on 16 vCPUs (AMD EPYC, Intel Xeon).", "optB88-vdW single point on a slab in our DFT code, with a search for lower electronic states, 2 runs (80 to 87 atoms): 80 to 129 s each on 16 vCPUs (AMD EPYC, Intel Xeon).", "RPBE single point on a slab in our DFT code, with a search for lower electronic states, 2 runs (80 to 87 atoms): 98 to 153 s each on 16 vCPUs (Intel Xeon).", "searches for saddles and their ends with a learned potential, and not DFT (87 atoms): 14 s on one shared H100.", "rev-vdW-DF2 force constants of an adsorbate by finite differences in our DFT code, 2 runs (87 atoms): 659 to 693 s each on 16 vCPUs (Intel Xeon)."]}